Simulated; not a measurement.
{"formula": "KMgSb", "space_group": "P4/nmm", "property": "Seebeck coefficient against doping and temperature", "of": {"carriers": "electrons"}, "method": {"name": "Boltzmann equation at a constant relaxation time, on HSE06's bands with spin–orbit coupling, as our own script fitted them to its levels and r²SCAN's", "program": "The DFT code and BoltzTraP2 26.3.1", "known_error": "In our only tests with gaps over 1 eV in r²SCAN, on three oxides and TiCoSb, whose gaps reach 2.2 eV, it fell short of all 14 measured coefficients, typically by a third. Our checks add no k-points between the lines that a note describes, so a value can occasionally be off by several times what they show, above all where many bands cross near an edge, as in a supercell."}, "notes": ["Each mass is that of one parabolic band with as many electrons and the same conductivity or Seebeck coefficient.", "The values without an axis are for grains of all orientations side by side.", "While one sign of carrier conducts, the coefficient depends on how the relaxation time changes with energy, and not on its length. The second set of values has scattering in proportion to the density of states, which in doped crystals missed measurements by more, nearly always falling short, and sometimes had the wrong sign.", "Doping only moves the Fermi level in the static crystal's bands, which is crude at 10²¹ per cm³. Phonon drag and polarons are left out, and whether the crystal can be so doped or so heated isn't calculated.", "The remaining notes are on the crystal's structure and ground state.", "The gap in r²SCAN+rVV10 is typically 20 to 30% too narrow, by our tests.", "With spin–orbit coupling a gap in r²SCAN+rVV10 is usually too narrow, so it needn't be nearer the real one than the gap without."], "structure": {"origin_choice": 2, "cell": {"a": 4.798, "c": 8.18}, "sites": [["K", "2c", 0.25, 0.25, 0.353], ["Mg", "2a", 0.75, 0.25, 0], ["Sb", "2c", 0.25, 0.25, 0.7987]], "relaxed_in": "r²SCAN+rVV10", "starting_structure": "a measured one from the Crystallography Open Database"}, "values": {"net_doping_per_cm3": [1e+18, 1e+19, 1e+20, 1e+21], "seebeck_coefficient_microvolt_per_K": {"300 K": [-375, -188, -67, -45], "600 K": [-480, -287, -134, -85], "900 K": [-564, -369, -203, -120]}, "seebeck_coefficient_with_scattering_by_density_of_states_microvolt_per_K": {"300 K": [-324, -140, -22, -14], "600 K": [-410, -217, -60, -15], "900 K": [-468, -272, -100, -22]}, "seebeck_coefficient_by_axis_microvolt_per_K": {"a": {"300 K": [-375, -188, -67, -42], "600 K": [-480, -287, -133, -81], "900 K": [-561, -366, -199, -114]}, "c": {"300 K": [-374, -186, -64, -64], "600 K": [-485, -293, -156, -117], "900 K": [-605, -412, -260, -156]}}, "conductivity_over_relaxation_time_1e18_per_ohm_m_s": {"300 K": [0.095, 0.93, 7.8, 64], "600 K": [0.085, 0.84, 7.5, 63], "900 K": [0.077, 0.77, 7.2, 62]}, "conductivity_over_relaxation_time_by_axis_1e18_per_ohm_m_s": {"a": {"300 K": [0.13, 1.3, 11, 84], "600 K": [0.12, 1.2, 11, 83], "900 K": [0.11, 1.1, 10, 82]}, "c": {"300 K": [0.017, 0.16, 1.3, 23], "600 K": [0.015, 0.15, 1.3, 23], "900 K": [0.015, 0.15, 1.5, 23]}}, "undoped_seebeck_coefficient_microvolt_per_K": {"900 K": -424}, "undoped_seebeck_coefficient_with_scattering_by_density_of_states_microvolt_per_K": {"900 K": -789}, "undoped_seebeck_coefficient_by_axis_microvolt_per_K": {"a": {"900 K": -392}, "c": {"900 K": -1056}}, "undoped_conductivity_over_relaxation_time_1e18_per_ohm_m_s": {"900 K": 0.0002}, "undoped_conductivity_over_relaxation_time_by_axis_1e18_per_ohm_m_s": {"a": {"900 K": 0.00029}, "c": {"900 K": 2.9e-05}}, "undoped_carriers_of_each_sign_per_cm3": {"900 K": 1800000000000000.0}, "fermi_level_above_the_conduction_band_bottom_eV": {"300 K": [-0.05, 0.02, 0.17, 0.48], "600 K": [-0.15, -0.03, 0.15, 0.47], "900 K": [-0.29, -0.11, 0.11, 0.44]}, "conductivity_mass_in_electron_masses": {"300 K": [0.3, 0.3, 0.36, 0.44], "600 K": [0.33, 0.34, 0.38, 0.45], "900 K": [0.36, 0.37, 0.39, 0.45]}, "seebeck_mass_in_electron_masses": {"300 K": [0.4, 0.4, 0.49, 1.5], "600 K": [0.45, 0.46, 0.56, 1.5], "900 K": [0.57, 0.59, 0.71, 1.5]}, "highest_power_factor_over_relaxation_time_1e10_W_per_m_K2_s": {"300 K": 13, "600 K": 46, "900 K": 89}, "doping_at_that_power_factor_per_cm3": {"300 K": 1e+21, "600 K": 1e+21, "900 K": 1e+21}, "seebeck_coefficient_at_that_power_factor_microvolt_per_K": {"300 K": -45, "600 K": -85, "900 K": -120}, "with_a_coefficient_of_at_least_100_microvolt_per_K": {"highest_power_factor_over_relaxation_time_1e10_W_per_m_K2_s": {"300 K": 3.5, "600 K": 21}, "doping_at_that_power_factor_per_cm3": {"300 K": 2e+19, "600 K": 3e+20}, "seebeck_coefficient_at_that_power_factor_microvolt_per_K": {"300 K": -128, "600 K": -100}}, "gap_of_these_bands_eV": 1.68}, "ground_state": {"method": "r²SCAN+rVV10", "program": "dft", "energy_above_hull_meV_per_atom": 0, "magnetic_order": "none"}, "notes_on_the_results": {"notes": ["The bands are r²SCAN's, corrected by a fit to HSE06's own levels at 53 k-points. Near the edges the fit misses a point that is left out of it by about 2 meV, on average.", "The bands have a gap of 1.68 eV, against a gap of 1.56 eV in r²SCAN with spin–orbit coupling.", "Within 0.3 eV of their bottom, the conduction bands have minima at Γ (one valley) and at Γ (one valley, 0.19 eV higher).", "The sums count the calculated bands' states within 1.2 eV of the band edges, with BoltzTraP2's limit on the Fermi function's argument (fd._FD_XMAX) set to 60. For the second set, our script finds the mean squared velocity at each energy in bins of 0.005 meV, on up to eight randomly shifted k-meshes.", "BoltzTraP2 interpolated the bands from 289 k-points that symmetry leaves distinct, and misses further points near the edges by about 1 meV. The crystal's lattice planes lie up to 8.2 Å apart, so each k-point near a band edge was put on a line of 12 across the zone, at right angles to those planes. As a check, the sums were repeated with lines of half as many, and with a Fourier series that is smoother from one line to the next, each time with other random shifts. That changes the given tables of Seebeck coefficients and conductivities by 1% or less, with a coefficient's size taken as at least 86 μV/K and at most 500.", "The undoped values hang on the gap, and the coefficient above all on the assumption that electrons and holes have the same relaxation time. At 900 K they hold only for a perfect crystal, since a real one's defects can outnumber so few carriers. At 300 and 600 K so few carriers cross the gap that they aren't given.", "The highest power factor is sought among the dopings of 10¹⁷ to 10²¹ per cm³ that give the coefficient the carriers' own sign, and leave the Fermi level within 0.5 eV of the gap. At 300, 600 and 900 K it is still rising at one of those limits. At 300 and 600 K its coefficient is under 100 μV/K in size, so the carriers' own conduction of heat would leave a poor thermoelectric."]}, "run_times": {"this_property": ["r²SCAN single point, 2 runs (6 atoms): 6 s (75 k-points) and 7 s (192 k-points) on 4 vCPUs (AMD EPYC).", "r²SCAN single point with band energies, 2 runs (6 atoms, 75 k-points): 6 s (bands at 12 k-points) and 9 s (bands at 59 k-points) on 4 vCPUs (AMD EPYC).", "r²SCAN+SOC single point with band energies, 4 runs (6 atoms, 75 k-points): from 8 s (bands at 30 k-points) to 11 s (bands at 147 k-points) on 16 vCPUs, summing to 40 s.", "r²SCAN+SOC single point with band energies, 2 runs (6 atoms, 75 k-points): 20 s (bands at 11 k-points) and 37 s (bands at 10 k-points) on 4 vCPUs.", "Gaussian-process model of a hybrid's correction to the bands, 3 runs: 1 s each on 4 vCPUs (AMD EPYC), summing to 3 s.", "HSE06+SOC single point with band energies, 2 runs (6 atoms, 32 k-points, light settings): 72 s (bands at 19 k-points) and 86 s (bands at 24 k-points) on 16 vCPUs (AMD EPYC).", "BoltzTraP2, band interpolation and Boltzmann transport, 3 runs (6 atoms, 8 bands): from 14 s to 19 s (both of those: 289 irreducible k-points) on 4 vCPUs (AMD EPYC), summing to 50 s.", "BoltzTraP2, band interpolation and search for valleys (6 atoms, 8 bands, 148 irreducible k-points): 9 s on 4 vCPUs (AMD EPYC).", "Together these used 63 vCPU-minutes."]}}